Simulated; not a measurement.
{"step": "CH2NC* + O* → CHNC* + OH*", "face": "Mo(111)", "about": "Part of a network of reactions for the thermal atomic layer deposition of Mo on itself. The slab was cut from the crystal at rev-vdW-DF2's lattice (a = 3.149 Å), and is 9.7 Å thick, with its lowest 50% of atoms held. In rev-vdW-DF2 its surface energy is 8% above that of the lowest face that was tried, (110). In rev-vdW-DF2's tests of this slab with Cl, CO and an adatom, a finer k-mesh than the energies' moved an energy of adsorption by up to 0.03 eV (1.5%), a wider cell (where the site was the same) by 0.010 eV (0.6%), and more held layers by 0.06 eV (3.7%), where the percentages are of those energies' mean size.", "method": "Plane-wave PAW DFT in our DFT code. rev-vdW-DF2 made the structures and vibrations, from starts that learned potentials proposed, and r²SCAN+rVV10, optB88-vdW and RPBE are single points on those structures. optB88-vdW is close kin to rev-vdW-DF2, so their agreement shows little, and RPBE has no dispersion, so it binds large fragments too weakly. A star marks what is adsorbed. Each fragment is alone in its cell on a clean face, where a film that grows is crowded and rough. Energies are electronic, with no zero-point energy unless they say so. The slab is Mo84, with its lowest 42 atoms held, in a cell of 1.20 nm² by 25 Å, with a dipole correction. Its k-mesh is 2×2 shifted for structures and 3×3 shifted for energies, which are extrapolated from a Gaussian smearing of 0.2 eV. Each energy had a search for lower electronic states. rev-vdW-DF2's also tested for a magnet, and the other methods have spin only where it found one. Wavenumbers are with the slab held still, so by the reduced mass the stretch of a bond to one of its atoms is too low, by up to about half where that atom is much the lighter. Reactants and products are each at their lowest found, and apart, from runs that aren't among those timed here. Atoms count as bonded within 1.22 times the sum of their covalent radii plus 0.1 Å, and hollows of different stacking aren't told apart.", "search": "The learned potential PET-MAD began 18 scans and 40 guesses with the bonds half made, and refined the lowest, which it also tried at 24 other places. Another learned potential climbed from 32 copies of the lowest tops. DFT tried 3 of the lowest paths, and a lower one may exist. Moves between sites and conformers are taken to be faster than the step. One calculator jumped between all these structures, which is the likely cause of any warning on its trajectory's energy.", "known_errors": ["Against 15 barriers of small molecules on Ru, Rh, Ir and NiAl, derived from measurements (three are those of functionals that match molecular beams, one of them RPBE), the mean absolute error was 0.41 eV (46% of the mean size) in rev-vdW-DF2, 0.50 (55%) in r²SCAN+rVV10, 0.35 (39%) in optB88-vdW and 0.16 (18%) in RPBE. On average rev-vdW-DF2 put the 7 from the gas 0.56 eV (77%) too low, the 5 splittings on the surface 0.29 eV (31%) too low and the 3 recombinations 0.28 eV (22%) too high. In rev-vdW-DF2, 29 differences between them of over 0.2 eV (0.87 on average) were 58% off, and 86% had the right sign. So rev-vdW-DF2 missed our pass mark (0.2 eV and 25%, with differences under 50% off and 85% right in sign). RPBE met it. Trends between faces are barely tested. No measured case had a halogen, a precursor or a large ligand, or was on Mo or a silicide.", "A random 162 steps were searched again on PET-MAD alone, about three times as hard and from another seed. In rev-vdW-DF2 its top was over 0.1 eV lower (about 14% of a typical barrier) in 24, and that much higher in 11. Only 10 of the lower ones were converged saddles that lead to the products, and those were at most 0.5 eV lower.", "As a test of the program alone, VASP made r²SCAN+rVV10 single points on the same structures for 1099 steps of smaller fragments without spin. Its barriers differed from our DFT code's by a mean 0.004 eV (0.6% of their mean size), and by at most 0.03."], "outcome": "The top is a saddle that was converged on DFT's forces, with a negative curvature along its mode. DFT relaxations from its two sides gave the structures before and after it. Those could stop at 0.05 eV/Å, so either may be a shelf and no true minimum.", "top_above_the_reactants_eV": {"rev-vdW-DF2": 1.06, "r²SCAN+rVV10": 1.1, "optB88-vdW": 1.08, "RPBE": 0.88, "range": "0.22 eV, 21% of their mean size (0.04 eV without RPBE)"}, "reaction_energy_eV": {"rev-vdW-DF2": 0.3, "r²SCAN+rVV10": 0.26, "optB88-vdW": 0.31, "RPBE": 0.0, "range": "0.31 eV, 143% of their mean size (0.05 eV without RPBE)", "signs": "too near zero to tell"}, "rates": {"about": "By transition-state theory, at kT/h over the highest in free energy of the top and the two sides, with no tunnelling, diffusion or count of equivalent paths. Where two fragments meet, a constant is per site, and is to be multiplied by both coverages. The adsorbate's atoms vibrate harmonically on a rigid slab, with imaginary modes and those under 50 cm⁻¹ raised to that, which understates the entropy of what is loosely bound.", "°C": [200, 300, 400], "forward": {"rev-vdW-DF2_zero_point_change_to_the_top_eV": -0.13, "rev-vdW-DF2_prefactor_over_the_top_at_300_°C_per_s": "5.0e+12", "log10_rate_constant_per_s": {"rev-vdW-DF2": [2.8, 4.6, 5.8], "r²SCAN+rVV10": [2.4, 4.2, 5.5], "optB88-vdW": [2.6, 4.4, 5.7], "RPBE": [4.7, 6.2, 7.2], "range": [2.3, 2.0, 1.7], "range_without_RPBE": [0.4, 0.4, 0.3]}}, "backward": {"rev-vdW-DF2_zero_point_change_to_the_top_eV": -0.12, "rev-vdW-DF2_prefactor_over_the_top_at_300_°C_per_s": "2.6e+12", "log10_rate_constant_per_s": {"rev-vdW-DF2": [5.6, 6.8, 7.6], "r²SCAN+rVV10": [4.8, 6.1, 7.0], "optB88-vdW": [5.5, 6.7, 7.5], "RPBE": [4.3, 5.7, 6.7], "range": [1.3, 1.1, 0.9], "range_without_RPBE": [0.8, 0.7, 0.6]}}}, "in_rev-vdW-DF2": {"apart": {"CH2NC*": "C to 4 Mo; N to 3 Mo; C to 1 Mo", "O*": "O to 4 Mo", "CHNC*": "C to 4 Mo; N to 1 Mo; C to 3 Mo", "OH*": "O to 2 Mo"}, "along_the_path": {"before": {"eV_against_the_top_on_the_structures_mesh": -0.62, "parting_C3–H5_Å": 1.14, "forming_H5–O6_Å": 2.67, "bonded": "C to 4 Mo; N to 1 Mo; C to 2 Mo; H to 1 Mo; O to 2 Mo"}, "top": {"eV_against_the_top_on_the_structures_mesh": 0.0, "parting_C3–H5_Å": 1.44, "forming_H5–O6_Å": 1.29, "bonded": "C to 4 Mo; N to 1 Mo; C to 1 Mo; O to 2 Mo"}, "after": {"eV_against_the_top_on_the_structures_mesh": -0.77, "parting_C3–H5_Å": 2.97, "forming_H5–O6_Å": 0.98, "bonded": "C to 4 Mo; N to 1 Mo; C to 3 Mo; O to 2 Mo"}}, "at_the_top": {"bonds_to_the_slab_Å": {"C1–Mo(s)": [2.06, 2.18, 2.21, 2.37], "N2–Mo(s)": [2.2], "C3–Mo(s)": [2.17], "O6–Mo(s)": [2.01, 2.08]}, "own_bonds_Å": {"C1–N2": 1.35, "N2–C3": 1.4, "C3–H4": 1.11}, "bader_charge_e": -2.26, "bader_charges_e": {"C1": -0.37, "N2": -1.12, "C3": -0.11, "H4": 0.03, "H5": 0.35, "O6": -1.04}, "work_function_eV": {"clean": 4.27, "with_it": 4.4}, "d_band_centre_of_the_bonded_atoms_when_clean_eV": -0.16, "largest_move_of_a_slab_atom_Å": 0.25, "wavenumbers_cm-1": "1432i 171 207 284 320 342 395 410 485 550 603 721 983 1093 1186 1235 1300 2919", "structure_Å": "C1 0.00 0.00 0.54; N2 0.39 0.88 1.49; C3 -0.21 2.14 1.53; H4 0.06 2.67 2.47; H5 -1.57 1.67 1.48; O6 -2.54 0.86 1.25; Mo(s) -0.38 1.03 -1.56; Mo(s) 0.51 -1.56 -0.71; Mo(s) 2.07 0.63 0.08; Mo(s) -2.01 -0.74 0.16; Mo(s) -1.16 3.43 0.06; Mo(s) -2.98 1.55 -0.66"}}, "run_times": ["a search for a fragment's poses with the learned potential PET-MAD (89 atoms): 515 s on 16 vCPUs (Intel Xeon).", "a search for a step's saddles with the learned potential PET-MAD (90 atoms): 897 s on 16 vCPUs (AMD EPYC).", "rev-vdW-DF2 search for a saddle and its ends in our DFT code, with the learned potential PET-MAD choosing the steps, 2 runs (90 atoms): 663 to 1,058 s each on 16 vCPUs (AMD EPYC, Intel Xeon).", "rev-vdW-DF2 relaxation of a slab in our DFT code (84 atoms): 71 s on 16 vCPUs (Intel Xeon).", "rev-vdW-DF2 single point on a slab in our DFT code, with a search for lower electronic states, 3 runs (84 to 90 atoms): 55 to 929 s each on 16 vCPUs (AMD EPYC, Intel Xeon).", "r²SCAN+rVV10 single point on a slab in our DFT code, with a search for lower electronic states, 2 runs (84 to 90 atoms): 183 to 739 s each on 16 vCPUs (AMD EPYC, Intel Xeon).", "optB88-vdW single point on a slab in our DFT code, with a search for lower electronic states, 2 runs (84 to 90 atoms): 81 to 118 s each on 16 vCPUs (Intel Xeon).", "RPBE single point on a slab in our DFT code, with a search for lower electronic states, 2 runs (84 to 90 atoms): 83 to 168 s each on 16 vCPUs (AMD EPYC, Intel Xeon).", "searches for saddles and their ends with a learned potential, and not DFT (90 atoms): 22 s on one shared H100.", "rev-vdW-DF2 force constants of an adsorbate by finite differences in our DFT code (90 atoms): 2,298 s on 16 vCPUs (Intel Xeon)."]}